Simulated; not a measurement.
{"formula": "Rb4BiNp3S8", "space_group": "R-3m", "property": "refractive index and optical absorption", "method": {"name": "r²SCAN+rVV10 by independent particles, moved to HSE06's gap, without excitons, local fields, phonons or spin–orbit coupling", "program": "dft", "known_error": "In our test on PbTe, whose gap spin–orbit coupling nearly closes, this method falsely made it a solar cell of 28% efficiency."}, "notes": ["Spin–orbit coupling, which is left out, splits a partly filled f shell, and may change the gap and this spectrum markedly.", "The onsets share the error of HSE06's gap. We have no test on such magnets, and in our tests on four magnetic dioxides of actinides HSE06 missed the measured gap by 0.3 eV on average.", "The remaining notes are on the crystal's structure and ground state.", "A partly filled 5f shell has several states in r²SCAN, and a calculation can end in one that is up to 0.1 eV per atom above the lowest, with another gap and another ranking of the magnetic orders.", "The ground state's moments on neptunium are the spins alone, without the orbital moments that spin–orbit coupling brings. The real moments on neptunium, and their order, may be quite different, or they may vanish.", "r²SCAN puts the filled 5f levels of neptunium too high and the empty ones too low, so the real gap may be much wider than r²SCAN's.", "The ground state's two gaps alone don't show whether spin–orbit coupling has inverted the bands.", "With spin–orbit coupling a gap in r²SCAN+rVV10 is usually too narrow, unless the bands are inverted, so it needn't be nearer the real one than the gap without.", "r²SCAN+rVV10 can choose the wrong magnetic order, or give one to a crystal that really has none."], "caution": "Some of these results are doubtful; see the notes after them.", "structure": {"cell": {"a": 8.328, "c": 22.848}, "sites": [["Rb", "3a", 0, 0, 0], ["Rb", "9e", 0.5, 0, 0], ["Bi", "3b", 0, 0, 0.5], ["Np", "9d", 0.5, 0, 0.5], ["S", "6c", 0, 0, 0.2325], ["S", "18h", 0.1654, 0.8346, 0.1001]], "relaxed_in": "r²SCAN+rVV10", "starting_structure": "a calculated one from the Alexandria database"}, "values": {"refractive_index_at_long_wavelengths": 2.42, "electronic_permittivity": 5.85, "refractive_index_at_589_nm": 2.42, "refractive_index_at_589_nm_by_polarisation": {"across c": 2.5, "along c": 2.39}, "birefringence_at_long_wavelengths": 0.328, "birefringence_at_589_nm": 0.117, "abbe_number": null, "onset_of_direct_absorption_at_1_per_μm_eV": 1.65, "onset_above_band_gap_eV": 0.04, "onset_of_direct_absorption_at_10_per_μm_eV": 1.91, "direct_absorption_at_589_nm_per_μm": 17, "efficiency_of_an_ideal_solar_cell_0.5_μm_thick_by_direct_absorption_percent": 28.9}, "ground_state": {"method": "r²SCAN+rVV10", "program": "dft", "energy_above_hull_meV_per_atom": 0, "magnetic_order": "ferromagnetic", "kind_of_order_is_decided_in_this_method": false}, "notes_on_the_results": {"notes": ["Spin–orbit coupling takes much of r²SCAN+rVV10's gap, so this spectrum, which lacks it, may be far from the real one.", "Every transition is moved up by 0.88 eV, which makes the least direct gap 1.61 eV, as in HSE06. That is also its band gap. The calculated cell is nearly 4 copies of a smaller one, whose bands it folds together, so the least direct gap here may be an indirect gap of that smaller cell.", "The transition across r²SCAN+rVV10's least direct gap, at Γ in this cell's folded zone, is weak: its Kane energy 2|p|²/m is 0.23 eV, as a mean over polarisations (0.35 across c and 0.00 along c). Several states lie at each end, and the Kane energy is summed over those at one end. The first transition at that point whose mean Kane energy is 1 eV or more lies 0.21 eV higher.", "Some polarisation reaches 1 per μm at 1.64 eV, and at 2.08 eV all of them do, a spread of 0.44 eV. By axis, it is first reached at 1.64 eV across c and 2.08 eV along c.", "Up to 9 eV, the mean ε₂, smoothed by 0.1 eV, has peaks of 3.4 at 2.0 eV and 8.9 at 5.1 eV.", "Light of 589 nm lies above the direct gap, so the index there is the real part of a complex one, which we haven't tested and which can change fast with the wavelength. The mean index doesn't rise from 656 nm to 486, where it is 2.97 and 2.32, so it has no Abbe number.", "Sunlight (AM1.5G) offers 25.1 mA/cm² above the band gap of 1.61 eV, of which a film 500 nm thick on a mirror, with no reflection at its front, absorbs 23.9. With only the radiative loss of a perfect absorber with that gap, a film's efficiency would be 28.9%. That is as uncertain as the absorption near the edge.", "The shift exceeds the gap that it corrects, so the strength of the absorption near the edge is uncertain. Where that absorption is strong, the index is uncertain too, even at long wavelengths. In a magnet one shift for all transitions is crude, and those within an ion's own shell, which colour many such crystals, are missing. With Bi and Np, spin–orbit coupling could lower the edge by anything from almost nothing to about 1.2 eV, and no value from this spectrum is corrected for that. If p, d or f levels of Bi and Np form a band edge, spin–orbit coupling mixes them, which can brighten a weak or forbidden transition, though not one that parity forbids, and can shrink the spread between polarisations. r²SCAN+rVV10 misplaces the f levels of Np, so the transitions from or to them are unreliable.", "The remaining notes are on the crystal's structure and ground state.", "The magnetic order is undecided, since the lowest states are too close to rank with confidence.", "The gap depends on the order: in r²SCAN+rVV10 and on the same k-points, another state, with opposed spins and no net moment, has a gap that is 0.15 eV wider."]}, "run_times": {"this_property": ["HSE06 single point with band energies, 2 runs (16 atoms, 16 k-points, bands at 2 k-points, spin-polarised): 6.2 min each on 16 vCPUs (Intel Xeon).", "PBEsol+U single point, 3 runs (16 atoms, 9 k-points, spin-polarised): 29 s to 3.3 min each on 4 vCPUs (Intel Xeon), summing to 5.8 min.", "PBEsol+U search for the lowest filling of the orbitals (16 atoms, 9 k-points, spin-polarised, light settings): 4.5 min on 4 vCPUs (Intel Xeon).", "r²SCAN+rVV10 single point with independent-particle optics, 2 runs (16 atoms, 98 k-points, spin-polarised): 5.8 min (1 k-point for the optics, 62 empty bands) and 17 min (117 empty bands, k·p interpolation between the k-points) on 16 vCPUs (Intel Xeon).", "Together these used 10 vCPU-hours."]}}